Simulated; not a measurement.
{"formula": "LaTaRu2", "space_group": "P4/mmm", "property": "electric field gradients and quadrupole couplings", "method": {"name": "r²SCAN", "program": "dft", "known_error": "In our tests on 74 crystals, 83 quadrupole couplings of various elements lay typically 10% from the measured ones, and within 25% four times in five, though small ones can be far off."}, "notes": ["The gradients are for atoms at rest. Vzz is the tensor's principal value of largest size. A coupling is the size of eQVzz/h, for the isotope's tabulated quadrupole moment Q (Stone, IAEA, INDC(NDS)-0833, 2021).", "Spin–orbit coupling is left out, which can move the gradients at and beside Ta. In our tests it moved some heavy elements' by next to nothing, and Bi's in Bi₂Se₃ by over half."], "caution": "Some of these results are doubtful; see the notes after them.", "structure": {"cell": {"a": 3.184, "c": 7.375}, "sites": [["La", "1a", 0, 0, 0], ["Ta", "1b", 0, 0, 0.5], ["Ru", "2h", 0.5, 0.5, 0.3001]], "relaxed_in": "r²SCAN", "starting_structure": "a calculated one from the Alexandria database"}, "values": {"sites": {"La": {"Vzz_1e21_V_per_m2": -22.8, "asymmetry": 0.0, "Vzz_axis": "along c", "isotope": "139La", "quadrupole_coupling_size_MHz": 113, "highest_NQR_line_MHz": 24.3}, "Ta": {"Vzz_1e21_V_per_m2": 3.02, "asymmetry": 0.0, "isotope": "181Ta", "quadrupole_coupling_size_MHz": 232, "highest_NQR_line_MHz": 49.7}, "Ru": {"Vzz_1e21_V_per_m2": 3.64, "asymmetry": 0.0, "isotope": "101Ru", "quadrupole_coupling_size_MHz": 40.5, "highest_NQR_line_MHz": 12.2}}}, "ground_state": {"method": "r²SCAN", "program": "dft", "energy_above_hull_meV_per_atom": 98, "magnetic_order": "none"}, "notes_on_the_results": {"notes": ["At Ta and Ru, a coarser mesh of k-points may change the gradient by up to a quarter, or by 0.04 × 10²¹ V/m² where it is small."]}, "run_times": {"this_property": ["r²SCAN single point with electric field gradients (4 atoms, 13,520 k-points): 28 s on 16 vCPUs (Intel Xeon).", "r²SCAN single point with electric field gradients (4 atoms, 5,184 k-points): 51 s on 4 vCPUs (Intel Xeon).", "Together these used 11 vCPU-minutes."]}}